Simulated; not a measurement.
{"formula": "MgIrCuSn", "space_group": "F-43m", "property": "Bader charges", "method": {"name": "r²SCAN, with Bader's analysis of the density", "program": "our DFT code", "known_error": "In our tests on over 100 crystals, our DFT code's and VASP's mean charges of an element differed by 0.01 e in the median, and by about 0.3 e at most, in perchlorates, where our DFT code's match a calculation with all the electrons."}, "notes": ["A Bader charge is not an oxidation state: in a salt it's usually smaller, and in an alloy it also counts how the atoms share the space.", "Our own script averages the atoms' charges, and gives any maximum of the density on a bond between two like atoms of a non-metal or metalloid to those atoms.", "Electrons between the atoms, as in an electride, count as an atom's unless the density has a maximum there.", "The values leave out spin–orbit coupling."], "caution": "The crystal's structure or ground state is in some doubt; see the notes after the results.", "values": {"mean_charges_e": {"Mg": 1.62, "Ir": -1.86, "Cu": -0.18, "Sn": 0.43}, "mean_basin_volumes_Å3": {"Mg": 5.3, "Ir": 25.7, "Cu": 14.6, "Sn": 17.8}}, "structure": {"cell": {"a": 6.326}, "sites": [["Mg", "4a", 0, 0, 0], ["Ir", "4c", 0.25, 0.25, 0.25], ["Cu", "4d", 0.75, 0.75, 0.75], ["Sn", "4b", 0.5, 0.5, 0.5]], "relaxed_in": "r²SCAN", "starting_structure": "a calculated one from the Alexandria database"}, "ground_state": {"method": "r²SCAN", "program": "our DFT code", "energy_above_hull_meV_per_atom": 106, "magnetic_order": "none"}, "notes_on_the_results": {"notes": ["The remaining notes are on the crystal's structure and ground state.", "The crystal's relaxation moved far from the starting structure.", "The crystal's relaxation began in space group I-4m2 with 4 atoms in the primitive cell, and ended within 0.03 Å of the higher symmetry of space group F-43m."]}, "run_times": {"this_property": ["Our DFT code, r²SCAN single point with Bader charges (4 atoms, 15×15×15 k-mesh): 32 s on 4 vCPUs (AMD EPYC)."]}}